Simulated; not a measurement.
{"formula": "MgFe2O4", "space_group": "Fd-3m", "property": "dielectric response", "method": {"name": "r²SCAN+U (U = 2.5 eV on Fe) finite displacements for the vibrations and the Born charges, by forces and Berry phases, and HSE06 perturbation theory for the electronic permittivity, at 0 K, in its magnetic order and averaged over that order's domains", "program": "dft", "known_error": "In our tests of this method on magnetic insulators in which HSE06 gave a value, most of them with a U, the electronic permittivity was typically 5% from the measured one (12 crystals, whose mean errors reached 10%), and the static one typically 7% (15, many measured at room temperature, whose mean errors reached 21%)."}, "notes": ["Perturbation theory here doesn't take r²SCAN with spin, so the electronic permittivity is HSE06's, on the same structure.", "The indices and the reflectance, at normal incidence, hold well below the gap and above the vibrations, and the polarisability is by Clausius and Mossotti's relation.", "Tensors have x along a and y in the plane of a and b, and a Born tensor is that of the atom at its site's listed position, with a row for each direction of the field.", "The listed frequencies are harmonic, at Γ and transverse, with each degenerate set given once. Stability away from Γ wasn't calculated.", "The remaining notes are on the crystal's structure and ground state.", "A real form can lie above another if it is made at high pressure or temperature. DFT can also misrank two forms, as r²SCAN puts rutile above anatase, and hcp Co above bcc.", "In our tests on oxides, the gap in r²SCAN with a U missed measured ones by 0.5 eV on average, and was about as often too wide as too narrow.", "r²SCAN+U can choose the wrong magnetic order, or give one to a crystal that really has none."], "structure": {"origin_choice": 2, "cell": {"a": 8.468}, "sites": [["Mg", "8a", 0.125, 0.125, 0.125], ["Fe", "16d", 0.5, 0.5, 0.5], ["O", "32e", 0.26, 0.26, 0.26]], "relaxed_in": "r²SCAN+U (U = 2.5 eV on Fe)", "starting_structure": "a calculated one from the Materials Project"}, "values": {"static_permittivity": 14.3, "electronic_permittivity": 4.29, "ionic_permittivity": 9.99, "refractive_index": 2.07, "principal_refractive_indices": [2.071, 2.071, 2.071], "birefringence": 0.0, "reflectance_below_the_gap": 0.122, "electronic_polarisability_Å3_per_formula_unit": 9.48, "static_permittivity_tensor": [[14.3, 0, 0], [0, 14.3, 0], [0, 0, 14.3]], "electronic_permittivity_tensor": [[4.29, 0, 0], [0, 4.29, 0], [0, 0, 4.29]], "born_charges_e": [{"site": "Mg", "mean": 2.26}, {"site": "Fe", "mean": 3.33, "tensor": [[3.33, 0.8, 0.8], [0.8, 3.33, 0.8], [0.8, 0.8, 3.33]]}, {"site": "O", "mean": -2.23, "tensor": [[-2.23, 0.14, 0.14], [0.14, -2.23, 0.14], [0.14, 0.14, -2.23]]}], "infrared_active_frequencies_cm-1": [218, 336, 395, 552], "permittivity_that_each_adds": [0.27, 9.03, 0.05, 0.64], "other_optical_frequencies_cm-1": [132, 218, 287, 320, 350, 362, 420, 485, 500, 583, 618, 660], "highest_polar_longitudinal_frequency_cm-1": 676}, "measured": ["Measured: refractive index 2.35 (spinel, at 589 nm).", "Measured: static permittivity 9.66 (spinel, real part at 4.55 GHz).", "Measured: static permittivity 9.66 (ceramic, at 6.6 cm wavelength, sintered 1200 C, quenched).", "Measured: static permittivity 8.53 (ceramic, at 6.6 cm wavelength, sintered at 1200 °C, slowly cooled)."], "ground_state": {"method": "r²SCAN+U", "program": "dft", "energy_above_hull_meV_per_atom": 44, "magnetic_order": "antiferromagnetic"}, "notes_on_the_results": {"notes": ["Of the 9.99 that the ions add to the mean permittivity, 9.03 comes from the vibration at 336 cm⁻¹ (kinetic energy 74% O and 21% Fe). The lowest vibration that adds 0.1 or more is at 218 cm⁻¹ (59% Fe, 28% Mg and 13% O), and adds 0.27. The polar vibrations' mean frequency, weighted by what each adds and taken over inverse squares, is 337 cm⁻¹.", "The lowest optical vibration's kinetic energy is 93% Fe, and the highest one's 100% O.", "The structure's symmetry forbids piezoelectricity.", "For comparison, the crystal was relaxed again and calculated wholly in PBEsol, with a U of 3.5 eV on Fe. Its volume there is the same. That gives a mean electronic permittivity of 5.42 and a static one of 16.9, with the lowest vibration at 122 cm⁻¹. That relaxation, and any run in PBEsol with phonons or Berry phases, count in this record's times, but not in its values.", "The remaining notes are on the crystal's structure and ground state.", "The crystal lies 44 meV per atom above another structure of this formula, one from the Materials Project in space group P4_122."]}, "run_times": {"this_property": ["r²SCAN+U finite-difference Γ-point phonons with their ground state (28 atoms, 64 k-points, spin-polarised): 22 min on 16 vCPUs (AMD EPYC).", "r²SCAN+U single point with Berry-phase polarisation, 17 runs (28 atoms, 100 k-points, spin-polarised): 88 s to 5.3 min each on 16 vCPUs (AMD EPYC), summing to 45 min.", "HSE06 single point (28 atoms, 3×3×3 k-mesh, spin-polarised): 53 s on 16 vCPUs (AMD EPYC).", "HSE06 DFPT permittivity and Born charges with their ground state (28 atoms, 3×3×3 k-mesh, 4×4×4 k-mesh for the field's response in a reduced basis, 2×2×2 k-mesh for the exact exchange in that response, spin-polarised): 69 min on 32 vCPUs (AMD EPYC).", "PBEsol+U single point (28 atoms, 36 k-points, spin-polarised): 21 s on 4 vCPUs (AMD EPYC).", "PBEsol+U single point (28 atoms, 150 k-points, spin-polarised): 21 s on 16 vCPUs (AMD EPYC).", "PBEsol+U relaxation (28 atoms, 36 k-points, spin-polarised, 4 steps): 12 s on 16 vCPUs (AMD EPYC).", "PBEsol+U single point with band energies, 2 runs (28 atoms, 150 k-points, spin-polarised): 19 s (bands at 6 k-points) and 43 s (bands at 64 k-points) on 16 vCPUs (AMD EPYC).", "PBEsol+U DFPT Γ-point phonons, permittivity and Born charges with their ground state (28 atoms, 72 k-points, 96-point k-mesh for the field's response in a reduced basis, spin-polarised): 41 min on 16 vCPUs (AMD EPYC).", "Together these used 66 vCPU-hours."]}}